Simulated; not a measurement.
{"formula": "Zr6IrSn2", "space_group": "P-62m", "property": "plasma frequency and Fermi velocity", "method": {"name": "r²SCAN", "program": "The DFT code and BoltzTraP2 26.3.1", "known_error": "In our tests on 28 metals, its plasma frequencies missed the measured ones by 13% in the median and were mostly too high, most of all in the magnets Fe and FeSn, at 1.7 and 2.6 times the measured."}, "notes": ["BoltzTraP2 interpolated the bands from 100 irreducible k-points. The sums over the Fermi surface are at 300 K, without spin–orbit coupling. The plasma frequency is Drude's, unscreened. All electrons are taken to have one mean free path λ, which isn't calculated. Correlations that make electrons heavier are left out."], "structure": {"cell": {"a": 8.024, "c": 3.556}, "sites": [["Zr", "3f", 0.3989, 0, 0], ["Zr", "3g", 0.7496, 0, 0.5], ["Ir", "1a", 0, 0, 0], ["Sn", "2d", "1/3", "2/3", 0.5]], "relaxed_in": "r²SCAN", "starting_structure": "a calculated one from the Alexandria database"}, "values": {"plasma_frequency_eV": 3.69, "rms_fermi_velocity_1e5_m_per_s": 3.52, "resistivity_times_mean_free_path_1e-16_ohm_m2": 13.3, "lowest_plasma_frequency_eV": 2.33, "highest_plasma_frequency_eV": 5.48, "resistivity_times_mean_free_path_along_best_axis_1e-16_ohm_m2": 6.35, "resistivity_times_mean_free_path_along_worst_axis_1e-16_ohm_m2": 29.4}, "ground_state": {"method": "r²SCAN", "program": "dft", "energy_above_hull_meV_per_atom": 4, "magnetic_order": "none"}, "notes_on_the_results": {"notes": ["The plasma frequency is 2.33 eV in the ab plane and 5.48 along c, with a root mean square of 3.69. On their own k-mesh, these sums have 0.93 states per eV and atom at the Fermi level.", "The resistivity times λ is 29.4 × 10⁻¹⁶ Ω m² in the ab plane and 6.35 along c, with a harmonic mean of 13.3."]}, "run_times": {"this_property": ["r²SCAN single point with band energies, 2 runs (9 atoms, 275 k-points): 21 s (bands at 49 k-points) and 38 s (bands at 100 k-points) on 4 vCPUs (AMD EPYC).", "r²SCAN single point with band energies (9 atoms, 275 k-points, bands at 320 k-points): 27 s on 16 vCPUs (AMD EPYC).", "BoltzTraP2, band interpolation and Boltzmann transport, 2 runs (9 atoms, 10 bands): 4 s (49 irreducible k-points) and 4 s (100 irreducible k-points) on 4 vCPUs (AMD EPYC).", "Together these used 12 vCPU-minutes."]}}